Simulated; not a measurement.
{"property": "migration barrier, by several methods", "host": "GeO2", "host_structure": "rutile", "defect": "interstitial Ag", "charge": 1, "unpaired_electrons": 0, "definition": "The highest point of the lowest path that was found on which the guest can travel without end in at least one direction, counted from the defect's lowest form (a form is a relaxed local minimum), at a fixed charge and spin. As for diffusion in equilibrium, the path needn't pass through that form, though a guest that starts there has to get out of it first. The guest may take a host atom's site while that atom stays beside it (within 3.3 Å for the lowest form, unless the path has a lower one, and about 4.7 Å on the way, or 0.3 Å more in the larger cell). It leaves out the energy to form the defect, and any trapping at others. That path is r²SCAN's, for travel along [0 0 1]. A rough first look in r²SCAN tried the charges +2, +1 and 0, and set aside 0, for which it had no lowest form that held its carriers. This one was taken as the lowest of the rest over part of the gap. It needn't be the stable one at a given Fermi level.", "in_every_method": "The structures are r²SCAN's, in fixed supercells on the host's r²SCAN lattice, and the other methods' values are at those. A method shares the doubts of those that it builds on. There is no zero-point, thermal or spin–orbit term, and the two functionals have no added dispersion term. The values are for supercells with no spin polarisation, and a state with opposite moments on two parts of the defect can be lower. A charged cell has a uniform background, and no correction, which would nearly cancel in a barrier.", "check_against_measurements": "The only measured barriers of interstitials in oxides were of H, Li and He in TiO₂, SnO₂ and In₂O₃. The methods agreed far better with each other than with those. The search can miss a lower form or path, which no later method would mend, and a measured barrier can include trapping or be along a harder direction.", "methods": [{"method": "r²SCAN", "program": "dft", "how": "Plane-wave PAW DFT, on the host's r²SCAN lattice, with the supercell fixed and all atoms free. Forms were relaxed from many starts and joined by climbing-image elastic bands, in r²SCAN at 420 eV, in 96 sites with one mean-value k-point. The search then went on from its low forms and hops in 288 sites with one mean-value k-point. In all it took 74 relaxations and 43 bands in r²SCAN. r²SCAN's barrier is from single points on the deciding structures, at 520 eV with 2×2×2 k-points. Those runs were made earlier, and aren't among the times below.", "known_error": "It missed 5 measured barriers in oxides by 0.42 eV on average (at worst 1.16 too low).", "barrier_eV": 0.16}, {"method": "HSE06", "program": "dft", "how": "r²SCAN's value, plus the change from r²SCAN to HSE06 in self-consistent single points, in 96 sites at 520 eV with one mean-value k-point.", "known_error": "It missed 5 measured barriers in oxides by 0.44 eV on average (at worst 1.17 too low).", "barrier_eV": 0.17}, {"method": "RPA+ on r²SCAN's orbitals", "program": "dft", "how": "r²SCAN's value, plus the change from r²SCAN to exact exchange with random-phase correlation and a local short-range correction, evaluated once on r²SCAN's orbitals. That is for the whole cell of 96 sites at 500 eV, without the cores' correlation, at the one k-point (½, ½, 0).", "known_error": "It missed 5 measured barriers in oxides by 0.47 eV on average (at worst 1.16 too low). Another k-point moved its change by up to 0.24 eV in a test with a small gap, and by 0.03 or less in four others.", "barrier_eV": 0.17, "each_run_with_its_scf": ["36.7 minutes on 32 vCPUs, with 28 GiB", "29.9 minutes on 32 vCPUs, with 28 GiB"]}, {"method": "RPA+ on HSE06's orbitals", "program": "dft", "how": "HSE06's value, plus the change from HSE06 to exact exchange with random-phase correlation and a local short-range correction, evaluated once on HSE06's orbitals. That is for the whole cell of 96 sites at 500 eV, without the cores' correlation, at the one k-point (½, ½, 0).", "known_error": "It missed 5 measured barriers in oxides by 0.47 eV on average (at worst 1.16 too low). Other k-points moved its change by up to 0.05 eV in five hops in Si and Ge.", "barrier_eV": 0.17, "each_run_with_its_scf": ["32.2 minutes on 32 vCPUs, with 40 GiB", "35.5 minutes on 32 vCPUs, with 40 GiB"]}, {"method": "CCSD(T) embedded in RPA+", "program": "dft", "how": "The value in RPA+ on HSE06's orbitals, plus the change when coupled cluster with singles, doubles and perturbative triples replaces it for 50 electrons on and around 1 Ag and 4 O, in the same cell and at the same k-point. It keeps about 8 to 11 virtual natural orbitals for each occupied one, with an MP2 correction for more. The rest of the crystal stays in RPA+.", "known_error": "It missed 5 measured barriers in oxides by 0.46 eV on average (at worst 1.13 too low). A larger region or more virtual orbitals moved it by up to 0.03 eV in five simple closed-shell hops.", "barrier_eV": 0.19, "each_run_with_its_scf_and_rpa": ["65.8 minutes on 32 vCPUs, with 40 GiB", "69.8 minutes on 32 vCPUs, with 40 GiB"]}], "warnings_in_those_runs": {"correlation_precision": "With these settings, the correlated method runs partly below double precision."}, "structures": {"about": "r²SCAN's places in the smaller cell, in Å, of the atoms near the change, at the minimum and then at the saddle, where like atoms are paired by nearness. The saddle needn't lie beside the minimum, so the arrows needn't show a single hop, and an atom's periodic image may be nearer to the guest than the place that is shown. A star marks CCSD(T)'s region.", "unit_cell_ang": [[4.41, 0.0, 0.0], [0.0, 4.41, 0.0], [0.0, 0.0, 2.87]], "supercell_ang": [[0.0, 8.821, 5.74], [8.821, 0.0, -5.74], [0.0, 8.821, -5.74]], "atoms": ["Ag* 0.00 0.00 0.00 → -0.12 0.07 -0.71", "O* -1.02 1.66 -0.77 → -1.04 1.84 -0.71", "O* 1.09 -1.65 -0.76 → 1.05 -1.65 -0.71", "O* -1.62 -1.10 0.78 → -1.46 -1.05 0.76", "O* 1.69 1.02 0.76 → 1.51 0.92 0.71", "O -1.32 -0.88 -2.10 → -1.46 -1.05 -2.19", "O 1.40 0.84 -2.10 → 1.51 0.92 -2.14", "Ge -2.39 -0.09 -0.72 → -2.46 -0.15 -0.71", "Ge -0.03 2.42 0.73 → 0.01 2.37 0.74", "Ge 0.10 -2.44 0.73 → 0.06 -2.36 0.74", "Ge 2.46 0.04 -0.72 → 2.48 0.06 -0.71", "O -0.82 1.34 2.11 → -0.80 1.33 2.11", "O 0.90 -1.38 2.11 → 0.88 -1.36 2.12", "Ge 0.02 2.26 -2.17 → 0.01 2.37 -2.17", "Ge 0.07 -2.29 -2.16 → 0.06 -2.36 -2.17", "Ge -2.23 -0.05 2.17 → -2.17 -0.04 2.16", "O -0.82 1.34 -3.57 → -0.80 1.33 -3.53", "Ge 2.31 0.00 2.17 → 2.24 0.00 2.15", "O 0.91 3.09 -0.72 → 0.95 3.11 -0.71", "O -3.06 0.84 0.72 → -3.04 0.81 0.72", "O -0.82 -3.12 -0.72 → -0.83 -3.14 -0.71"]}, "run_times": ["r²SCAN single point, in the DFT code, 2 runs (97 atoms): 14 s each on 16 vCPUs (AMD EPYC).", "HSE06 single point, in the DFT code, 2 runs (97 atoms): 53 to 54 s each on 16 vCPUs (AMD EPYC).", "RPA+ single point on r²SCAN's orbitals, in the DFT code, 2 runs (97 atoms): 1,796 to 2,206 s each on 32 vCPUs (AMD EPYC).", "RPA+ single point on HSE06's orbitals, in the DFT code, 2 runs (97 atoms): 1,932 to 2,130 s each on 32 vCPUs (AMD EPYC).", "CCSD(T) within RPA+ single point on HSE06's orbitals, in the DFT code, 2 runs (97 atoms): 3,951 to 4,191 s each on 32 vCPUs (AMD EPYC)."]}